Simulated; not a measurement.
{"formula": "La6GeSi2", "space_group": "Immm", "property": "orbital make-up of the electronic states", "method": {"name": "r²SCAN, with Löwdin's projections of the states", "program": "our DFT code", "known_error": "In our tests on 61 crystals, our DFT code and VASP agreed within 0.05 eV on a centre and 1 point on a share nine times in ten, but another choice of orbitals often changes a share by 10 to 60% of itself, and typically moves a centre by 0.1 eV, or by 0.3 for an early metal's d and 0.7 for a metal's p."}, "notes": ["Our DFT code projects the states on free atoms' orbitals, made orthogonal by Löwdin's method, and our own script averages over energy, so counts and shares are approximate.", "A shell's centre is the mean energy of the middle 80% of its filled states, over all its element's atoms, and its marks are the means around their 10% and 90% points. Its count includes its share of the bonds, so a formally empty shell has one too.", "Energies are from the Fermi level, and states are counted down to −12 eV, or −17 for La 5d, Ge 4s, Ge 4p and Si 3p. A shell may have gaps between its marks, so its centre is a mean and needn't be a level. Weight in a distant band can pull a mark far out, and the centre too.", "Densities of states are of both spins, and are converged to about 5%, except beside narrow peaks and in dips. Those at the Fermi level are averaged over about 0.1 eV, so beside a steep edge they take in its tail.", "The rest of the states lies in shells that aren't named, such as most elements' outer s, or in no orbital, as between the atoms. Most metals' empty p shells aren't projected on, so their neighbours' counts and shares take in part of that weight.", "The d shell of La is wide enough to take in part of the neighbours' states, so its weight in the filled states and at the Fermi level can be too high.", "The f shell of La is empty in the free atom, so its count is mixed in from other states, and its weight in the filled states and at the Fermi level depends much on the projection."], "caution": "The crystal's structure or ground state is in some doubt; see the notes after the results.", "values": {"filled_shells": {"La 5d": {"electrons_per_atom": 2.2, "centre_eV": -1.43, "lower_mark_eV": -4.7, "upper_mark_eV": -0.2}, "La 4f": {"electrons_per_atom": 0.1, "centre_eV": -1.18, "lower_mark_eV": -3.4, "upper_mark_eV": -0.2}, "Ge 4s": {"electrons_per_atom": 1.4, "centre_eV": -7.92, "lower_mark_eV": -8.1, "upper_mark_eV": -7.3}, "Ge 4p": {"electrons_per_atom": 2.9, "centre_eV": -1.77, "lower_mark_eV": -2.7, "upper_mark_eV": -1.0}, "Si 3p": {"electrons_per_atom": 2.8, "centre_eV": -2.17, "lower_mark_eV": -4.4, "upper_mark_eV": -1.0}}, "states_at_the_fermi_level_per_eV_per_atom": 0.9, "mean_states_per_eV_per_atom_in_ranges_from_the_fermi_level": {"−1.5 to 0 eV": 0.86, "−0.3 to 0 eV": 0.8, "0 to 0.3 eV": 0.93, "0 to 1.5 eV": 1.25}, "shares_at_the_fermi_level_percent": {"La 5d": 80, "La 4f": 7, "Si 3p": 4, "Ge 4p": 2, "the rest": 7}, "states_at_the_fermi_level_per_eV_per_atom_of_its_element": {"La 5d": 1.08, "La 4f": 0.094, "Ge 4s": 0.024, "Ge 4p": 0.19, "Si 3p": 0.14}}, "structure": {"cell": {"a": 9.788, "b": 10.279, "c": 10.678}, "sites": [["La", "8l", 0, 0.1994, 0.2425], ["La", "8m", 0.2854, 0, 0.3225], ["La", "8n", 0.2652, 0.1822, 0], ["Ge", "2a", 0, 0, 0], ["Ge", "2c", 0.5, 0.5, 0], ["Si", "4g", 0, 0.3805, 0], ["Si", "4j", 0.5, 0, 0.1112]], "relaxed_in": "r²SCAN", "starting_structure": "a calculated one from the Alexandria database"}, "ground_state": {"method": "r²SCAN", "program": "our DFT code", "energy_above_hull_meV_per_atom": 55, "magnetic_order": "ferromagnetic", "kind_of_order_is_decided_in_this_method": false}, "notes_on_the_results": {"notes": ["Within 1.5 eV of the Fermi level the density of states, per eV and atom and averaged over about 0.1 eV, is highest (2.07) at the upper end of that range. Within 1.5 eV of the Fermi level it is lowest (0.52) at −0.75 eV.", "The remaining notes are on the crystal's structure and ground state.", "The magnetic order is undecided, since the lowest states are too close to rank with confidence. DFT often gives a metal weak moments that the real one lacks, so this one's may not be real."]}, "run_times": {"this_property": ["Our DFT code, r²SCAN single point with density of states (18 atoms, 5×5×5 k-mesh, 10×10×10 k-mesh for the density of states, spin-polarised): 5.0 min on 16 vCPUs (AMD EPYC)."]}}